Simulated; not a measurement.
{"formula": "AgMg2InSe4", "space_group": "Cm", "property": "point defect", "of": {"defect": "Mg vacancy", "site": ["Mg", "2a", 0.2277, 0, 0.5757]}, "method": {"name": "HSE06 supercell at one k-point, with the atoms held where r²SCAN+rVV10 left them after a search in PBEsol, and corrected for its size", "program": "VASP 6.6.1, with our DFT code for the band gap and the permittivities, and pydefect 0.10.1 for the correction"}, "notes": ["Charges from +2 to −2 were calculated, in a supercell of 48 atoms whose images lie 10.1 Å apart. There, at one mean-value k-point, away from Γ, VASP relaxed 27 defect structures with PBEsol, and then, with r²SCAN+rVV10, the best at each charge that the defect held. A relaxation stops, often at its first step in the second functional, once it is predicted to gain under 4 meV more in the first or 8 meV in the second, and that gain is counted. One that runs out of steps may have up to 50 meV left. The size correction (after Kumagai and Oba) uses a static permittivity of 8.3 to 9.8 by axis. Of two sites it is on the one that is lowest at a charge of −2, by 0.17 eV in PBEsol. Its other charges were started only there, and on another site its levels may differ.", "At a charge of 0 or above, the vacancy's holes can bond the anions around it in many ways. So further starting structures brought those anions together, or moved one towards the empty site. The most promising new structures, if any, were also relaxed in r²SCAN+rVV10, and count where it finds them clearly lower. A still lower one isn't ruled out.", "Only the nearest neighbours are listed, so longer bonds may be left out.", "The remaining notes are on the crystal's structure and ground state.", "r²SCAN+rVV10 puts Cu's and Ag's filled d levels too high, so such a compound's gap is typically 0.6 to 1.1 eV too narrow, and can close."], "values": {"host_band_gap_eV": 1.16, "stable_charges": null, "transition_levels": [{"charges": "0/-1", "above_valence_band_eV": 0.54, "below_conduction_band_eV": 0.62}, {"charges": "-1/-2", "above_valence_band_eV": 0.79, "below_conduction_band_eV": 0.37}]}, "structure": {"cell": {"a": 15.444, "b": 4.238, "c": 7.34, "beta": 117.11}, "sites": [["Ag", "2a", 0, 0, 0], ["Mg", "2a", 0.2277, 0, 0.5757], ["Mg", "2a", 0.7388, 0, 0.0929], ["In", "2a", 0.4761, 0, 0.52], ["Se", "2a", 0.1876, 0, 0.2022], ["Se", "2a", 0.413, 0, 0.7843], ["Se", "2a", 0.6687, 0, 0.6945], ["Se", "2a", 0.9296, 0, 0.2799]], "relaxed_in": "r²SCAN+rVV10", "starting_structure": "a calculated one, made by putting other elements into a structure from the Materials Project or the Crystallography Open Database and relaxing it with the learned potential PET-OMat"}, "ground_state": {"method": "r²SCAN+rVV10", "program": "our DFT code", "energy_above_hull_meV_per_atom": 36, "magnetic_order": "none"}, "notes_on_the_results": {"notes": ["VASP then ran HSE06 on four of the defect's structures and on the perfect cell, with the atoms held. Those are the states that were stable in r²SCAN or might become so, and the hybrid hasn't tested any other charge. The valence-band top is the perfect cell's highest level, moved by r²SCAN's step from its k-point to the true top, and the gap of 1.2 eV is HSE06's by our DFT code.", "A hybrid can put a charge's structures and spins in another order than r²SCAN+rVV10 does, and tends to favour bonds between anions. So any other one that r²SCAN+rVV10 had relaxed was to be repeated too, if by r²SCAN+rVV10's differences of energy it would come within 0.2 eV of being stable in HSE06, within 0.5 eV at a charge that HSE06 hadn't yet run, or within 0.8 eV where it has more such bonds than r²SCAN+rVV10's choice. That added one run, at a charge of 0, but that changes none of the stable states.", "The level (0/−1) lies 0.54 eV above the valence-band top and 0.62 eV below the conduction-band bottom. (−1/−2) lies 0.79 eV above the valence-band top and 0.37 eV below the conduction-band bottom.", "Counting from the valence-band top, the study from r²SCAN+rVV10's energies, in the same gap, has (0/−1) at 0.09 eV; (−1/−2) at 0.92 eV.", "At a charge of −2, its 4 nearest Se (at first 2.52 to 2.61 Å away) move about 0.15 Å inwards. At a charge of −1, with one unpaired electron and 81% of the atoms' spin on three Se and two Ag, its 4 nearest Se (at first 2.52 to 2.61 Å away) move about 0.15 Å inwards. At a charge of 0, one Se atom nearby moves 1.5 Å towards the site, and then has 1 Se at 2.42 Å and 1 In at 2.58 Å.", "Separate calculations, on this crystal or similar ones, suggest that, at a charge of +2, the vacancy may have a lower structure than this search found, in which an atom of another element has left its own site for the empty one. So the values that this is estimated to change most aren't given, and others may be off by some tenths of an eV. The other values and notes are for the structures that were found, which may persist behind a barrier that wasn't calculated."], "on_the_method": {"known_error": "This sort of defect wasn't checked systematically, but donors' levels deeper than 0.1 eV were 0.3 eV from measured ones on average, and anion vacancies' 0.5 eV."}}, "run_times": {"this_property": ["Our DFT code, r²SCAN single point, 2 runs (8 atoms): 10 s (48 k-points) and 22 s (200 k-points) on 4 vCPUs (AMD EPYC).", "Our DFT code, r²SCAN single point with band energies (8 atoms, 120 k-points, bands at 146 k-points): 12 s on 16 vCPUs (AMD EPYC).", "Our DFT code, r²SCAN single point with band energies (8 atoms, 120 k-points, bands at 21 k-points): 20 s on 4 vCPUs (AMD EPYC).", "Our DFT code, HSE06 single point with band energies (8 atoms, 80 k-points, bands at 1 k-point): 86 s on 16 vCPUs (AMD EPYC).", "Our DFT code, r²SCAN single point with band energies (8 atoms, 108 k-points, bands at 4 k-points): 17 s on 4 vCPUs (AMD EPYC).", "Our DFT code, r²SCAN DFPT Γ-point phonons, permittivity and Born charges with their ground state (8 atoms, 200 k-points, further k-points of its own for the field's response): 2.0 min on 16 vCPUs (AMD EPYC).", "pydefect, finite-size charge corrections, 27 runs: 2 to 4 s each on 4 vCPUs (AMD EPYC), summing to 71 s.", "Its runs, timed or not, include those on the perfect crystal, and the semilocal search for the defect's structures."]}}